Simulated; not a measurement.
{"formula": "NaSbO3", "space_group": "R-3", "property": "band gap", "method": {"name": "HSE06, without phonons or spin–orbit coupling, but for the values that name the coupling", "program": "dft"}, "notes": ["HSE06's band edges were sought on its k-mesh, at points where the ground state's bands lie at or near their edges, and where its own levels pointed to a narrower gap. So a place that symmetry doesn't fix is usually taken from those bands, and is only rough.", "The change that spin–orbit coupling makes to the gap is from HSE06 made self-consistent with it.", "Coordinates of k are in the reciprocal axes of the conventional cell."], "caution": "The crystal's structure or ground state is in some doubt; see the notes after the results.", "values": {"band_gap_eV": 4.69, "gap_type": "indirect", "valence_top_at": "near k = (0.51, −0.33, 0.41)", "conduction_bottom_at": "Γ", "least_direct_gap_eV": 4.86, "least_direct_gap_at": "Γ", "band_gap_with_spin_orbit_eV": 4.69, "least_direct_gap_with_spin_orbit_eV": 4.85}, "measured": ["Measured: band gap 3.6 eV (ilmenite)."], "structure": {"cell": {"a": 5.313, "c": 15.901}, "sites": [["Na", "6c", 0, 0, 0.1396], ["Sb", "6c", 0, 0, 0.3393], ["O", "18f", 0.0102, 0.3881, 0.9295]], "relaxed_in": "r²SCAN", "starting_structure": "a measured one from the Crystallography Open Database"}, "ground_state": {"method": "r²SCAN", "program": "dft", "energy_above_hull_meV_per_atom": 0, "band_gap_eV": 3.61, "band_gap_with_spin_orbit_eV": 3.62, "magnetic_order": "none"}, "notes_on_the_results": {"notes": ["The remaining notes are on the crystal's structure and ground state.", "Learned potentials relaxed some other structures of this formula and put them higher, and DFT didn't calculate them, so one may still be lower."], "on_the_method": {"known_error": "In our tests on crystals other than halides to which it gave 4 to 6 eV, HSE06 missed 14 measured band gaps by 0.4 eV on average, nearly always too narrow, and 28 edges of absorption by as much, either way."}}, "run_times": {"this_property": ["HSE06 single point with band energies, 2 runs (10 atoms): 9 s (32 k-points, bands at 1 k-point) and 10 s (50 k-points, bands at 3 k-points) on 16 vCPUs (AMD EPYC).", "HSE06+SOC single point with band energies (10 atoms, 32 k-points, bands at 1 k-point): 30 s on 16 vCPUs (AMD EPYC).", "Together these used 13 vCPU-minutes."]}}